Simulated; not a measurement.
{"formula": "Sc2MnSi2", "space_group": "C2/m", "property": "altermagnetism and spin splitting", "method": {"name": "r²SCAN", "program": "dft", "known_error": "Its classing of a given order agreed with a second analysis for all 137 antiferromagnets in our tests, so it is as sure as the calculated order and structure."}, "notes": ["These values belong to the calculated collinear order, which may well not be the real one, and another order would have others.", "In the calculated order, spins are opposed in all of the Mn–Mn pairs at 3.06 Å and in none at 4.00 Å. The real crystal's pattern can be another.", "The remaining notes are on the crystal's structure and ground state.", "r²SCAN can give a metal moments that are too large, or that the real one lacks, and can choose the wrong order."], "structure": {"cell": {"a": 10.208, "b": 4.003, "c": 9.495, "beta": 117.76}, "sites": [["Sc", "4i", 0.0066, 0, 0.1777], ["Sc", "4i", 0.1844, 0, 0.6073], ["Mn", "4i", 0.2758, 0, 0.1326], ["Si", "4i", 0.366, 0, 0.9342], ["Si", "4i", 0.4832, 0, 0.6167]], "relaxed_in": "r²SCAN", "starting_structure": "a calculated one from the Alexandria database"}, "values": {"is_altermagnet": false, "largest_spin_moment_within_a_sphere_μB": 3.05}, "ground_state": {"method": "r²SCAN", "program": "dft", "energy_above_hull_meV_per_atom": 1, "magnetic_order": "antiferromagnetic"}, "notes_on_the_results": {"notes": ["It isn't an altermagnet, since an inversion takes one spin's atoms to the other's, which makes the two spins' bands the same at every k-point. None of the orders that were searched is one."]}}